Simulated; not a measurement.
{"formula": "Ca2MnWO6", "space_group": "R3", "property": "electric field gradients and quadrupole couplings", "method": {"name": "r²SCAN+U (U = 1.7 eV on Mn and 3 eV on W)", "program": "dft", "known_error": "In our tests on 74 crystals, none a known magnet or with a U, 83 quadrupole couplings lay typically 10% from the measured ones, but small ones can be far off, and in four salts with nearly degenerate d orbitals Fe's Mössbauer splittings were mostly 1.6 to 3 times too large."}, "notes": ["The gradients are for atoms at rest. Vzz is the tensor's principal value of largest size. A coupling is the size of eQVzz/h, for the isotope's tabulated quadrupole moment Q (Stone, IAEA, INDC(NDS)-0833, 2021). A site's number counts its element's sites in the structure's order.", "Spin–orbit coupling is left out, which can move the gradients at and beside W. In our tests it moved some heavy elements' by next to nothing, and Bi's in Bi₂Se₃ by over half.", "We haven't compared a gradient at W with measurement, so the known error doesn't cover it.", "The gradients are those of the magnetic state, whose order, uneven filling of the orbitals or slight distortion can give a site a gradient or an asymmetry that the structure's symmetry forbids. Where it makes a site's atoms differ, the largest is given. An NQR line leaves out the hyperfine field of that order, which would split it.", "The remaining notes are on the crystal's structure and ground state.", "In our tests on oxides of divalent Mn or Ni, the gap in r²SCAN with a U was mostly too narrow, by up to 1.8 eV.", "With spin–orbit coupling a gap in r²SCAN+U is usually too narrow, so it needn't be nearer the real one than the gap without.", "r²SCAN+U can choose the wrong magnetic order, or give one to a crystal that really has none."], "caution": "The crystal's structure or ground state is in some doubt; see the notes after the results.", "structure": {"cell": {"a": 5.558, "c": 13.85}, "sites": [["Ca", "3a", 0, 0, 0], ["Ca", "3a", 0, 0, 0.4999], ["Mn", "3a", 0, 0, 0.2327], ["W", "3a", 0, 0, 0.7256], ["O", "9b", 0.0129, 0.418, 0.4625], ["O", "9b", 0.0888, 0.7211, 0.3035]], "relaxed_in": "r²SCAN+U (U = 1.7 eV on Mn and 3 eV on W)", "starting_structure": "a calculated one from the Materials Project"}, "values": {"sites": {"Ca1": {"Vzz_1e21_V_per_m2": 3.77, "asymmetry": 0.0, "isotope": "43Ca", "quadrupole_coupling_size_MHz": 3.72, "highest_NQR_line_MHz": 0.797}, "Ca2": {"Vzz_1e21_V_per_m2": 2.14, "asymmetry": 0.0, "isotope": "43Ca", "quadrupole_coupling_size_MHz": 2.11, "highest_NQR_line_MHz": 0.452}, "Mn": {"Vzz_1e21_V_per_m2": 1.96, "asymmetry": 0.0, "Vzz_axis": "along c", "isotope": "55Mn", "quadrupole_coupling_size_MHz": 15.6, "highest_NQR_line_MHz": 4.69}, "W": {"Vzz_1e21_V_per_m2": 5.02, "asymmetry": 0.01}, "O1": {"Vzz_1e21_V_per_m2": 1.61, "asymmetry": 0.28, "isotope": "17O", "quadrupole_coupling_size_MHz": 0.997, "highest_NQR_line_MHz": 0.295}, "O2": {"Vzz_1e21_V_per_m2": 3.42, "asymmetry": 0.3, "isotope": "17O", "quadrupole_coupling_size_MHz": 2.11, "highest_NQR_line_MHz": 0.623}}}, "ground_state": {"method": "r²SCAN+U", "program": "dft", "energy_above_hull_meV_per_atom": 25, "magnetic_order": "antiferromagnetic"}, "notes_on_the_results": {"notes": ["By Löwdin's projections, Mn's d orbitals hold 5.22 electrons, and dxy + dx²−y² − (dxz + dyz)/2 − dz² is +0.01, with z along the axis of Vzz. These counts move charge from anions to cations, so they compare only between sites with like neighbours, and to about 0.03 electron. A positive imbalance makes Vzz more positive, but uneven p orbitals, which aren't counted, often outweigh it.", "The remaining notes are on the crystal's structure and ground state.", "The crystal lies 25 meV per atom above another structure of this formula, one from the Materials Project in space group P2_1/c."]}, "run_times": {"this_property": ["r²SCAN+U single point with electric field gradients (20 atoms, 200 k-points, spin-polarised): 93 s on 16 vCPUs (AMD EPYC).", "r²SCAN+U single point (20 atoms, 200 k-points, spin-polarised): 97 s on 16 vCPUs (AMD EPYC).", "Together these used 51 vCPU-minutes."]}}